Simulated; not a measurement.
{"formula": "BiScO3", "space_group": "C2/c", "property": "elastic stiffness", "method": {"name": "r²SCAN, from the stresses under strains of about 1% with the atoms relaxed, at 0 K", "program": "dft", "known_error": "In our tests of r²SCAN on semiconductors and insulators without moments, the bulk modulus was typically 6% from the measured one (167 crystals), and the shear modulus 4%, mostly too high (57)."}, "notes": ["The constants are the independent ones, in Voigt's notation, with x along a and y in the plane of a and b.", "The first three moduli are a polycrystal's, as Hill's means of Reuss's and Voigt's bounds, and they give the sound speeds and the Debye temperature. The hydrostatic bulk modulus is a single crystal's, in the limit of zero pressure. The minimum conductivity is Cahill's estimate of what vibrations alone would carry in the same solid fully disordered, at high temperature, and isn't the crystal's.", "An elastically stable crystal can still have unstable vibrations.", "The values leave out spin–orbit coupling.", "The remaining notes are on the crystal's structure and ground state.", "With spin–orbit coupling a gap in r²SCAN is usually too narrow, so it needn't be nearer the real one than the gap without."], "values": {"bulk_modulus_GPa": 97.8, "shear_modulus_GPa": 61.6, "young_modulus_GPa": 153, "poisson_ratio": 0.24, "elastically_stable": true, "elastic_constants_GPa": {"C11": 189, "C12": 40.2, "C13": 81.4, "C22": 145, "C23": 54.5, "C33": 224, "C44": 58.0, "C55": 65.3, "C66": 60.7, "C15": 8.0, "C25": 5.7, "C35": -0.7, "C46": 5.3}, "density_g_per_cm3": 7.28, "hydrostatic_bulk_modulus_GPa": 94.5, "bulk_modulus_bounds_GPa": [94.5, 101], "shear_modulus_bounds_GPa": [61.0, 62.3], "universal_anisotropy_index": 0.18, "bulk_over_shear_modulus": 1.59, "young_moduli_along_x_y_z_GPa": [156, 129, 179], "linear_compressibilities_along_x_y_z_per_TPa": [3.36, 5.27, 1.96], "longitudinal_sound_speed_km_per_s": 4.97, "transverse_sound_speed_km_per_s": 2.91, "mean_sound_speed_km_per_s": 3.23, "debye_temperature_K": 401, "minimum_lattice_thermal_conductivity_W_per_m_K": 1.0}, "structure": {"cell": {"a": 9.889, "b": 5.833, "c": 10.063, "beta": 108.47}, "sites": [["Bi", "8f", 0.1354, 0.1826, 0.6337], ["Sc", "4c", 0.25, 0.25, 0], ["Sc", "4e", 0, 0.2479, 0.25], ["O", "8f", 0.0809, 0.182, 0.082], ["O", "8f", 0.1474, 0.0317, 0.8344], ["O", "8f", 0.1602, 0.4642, 0.3673]], "relaxed_in": "r²SCAN", "starting_structure": "a calculated one from the Materials Project"}, "ground_state": {"method": "r²SCAN", "program": "dft", "energy_above_hull_meV_per_atom": 25, "magnetic_order": "none"}, "notes_on_the_results": {"notes": ["The remaining notes are on the crystal's structure and ground state.", "The crystal's relaxation began in space group Cc with 20 atoms in the primitive cell, and ended within 0.03 Å of the higher symmetry of space group C2/c.", "Without spin–orbit coupling, a wide gap in r²SCAN of an oxide of Bi is typically within about 10% of the measured edge of absorption."]}, "run_times": {"this_property": ["r²SCAN relaxation in a fixed cell for the elastic constants, 9 runs (20 atoms, 64 k-points): from 14 s (1 step) to 2.2 min (7 steps) on 16 vCPUs, summing to 8.3 min."]}}